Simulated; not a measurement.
{"formula": "Ag2GaAlTe4", "space_group": "I-4", "property": "point defect", "of": {"defect": "Ga on Al's site"}, "method": {"name": "r²SCAN+rVV10 supercell at one k-point, searched from several starting structures in PBEsol, corrected for its size, and set against HSE06's band edges", "program": "VASP 6.6.1, with our DFT code for the band edges and the permittivity, and pydefect 0.10.1 for the correction", "known_error": "This sort of defect wasn't checked systematically, but donors' levels deeper than 0.1 eV were 0.4 eV from measured ones on average, and anion vacancies' 0.6 eV; formation energies were 0.5 eV off for Schottky and Frenkel pairs, nearly all in halides, and a like calculation of neutral oxygen vacancies was 0.8 eV off."}, "notes": ["Charges from +2 to −2 were calculated, in a supercell of 48 atoms whose images lie 11.7 Å apart. There, at one mean-value k-point, away from Γ, VASP relaxed 14 defect structures with PBEsol, and then, with r²SCAN+rVV10, the best at each charge that the defect held. A relaxation stops, often at its first step in the second functional, once it is predicted to gain under 4 meV more in the first or 8 meV in the second, and that gain is counted. One that runs out of steps may have up to 50 meV left. The size correction (after Kumagai and Oba) uses a static permittivity of 10.6 to 10.8 by axis.", "An electron that might trap itself beside it wasn't sought. Only the nearest neighbours are listed, so longer bonds may be left out.", "The remaining notes are on the crystal's structure and ground state.", "r²SCAN+rVV10 puts Cu's and Ag's filled d levels too high, so such a compound's gap is typically 0.6 to 1.1 eV too narrow, and can close.", "With spin–orbit coupling a gap in r²SCAN+rVV10 is usually too narrow, so it needn't be nearer the real one than the gap without."], "structure": {"cell": {"a": 6.339, "c": 12.021}, "sites": [["Ag", "2a", 0, 0, 0], ["Ag", "2c", 0, 0.5, 0.25], ["Ga", "2b", 0, 0, 0.5], ["Al", "2d", 0, 0.5, 0.75], ["Te", "8g", 0.2305, 0.25, 0.6254]], "relaxed_in": "r²SCAN+rVV10", "starting_structure": "a calculated one from the Open Quantum Materials Database"}, "values": {"host_band_gap_eV": 1.64, "stable_charges": [0], "transition_levels": [], "formation_energy_with_fermi_level_at_valence_band_top_eV": {"0": -0.01, "-1": 2.03, "-2": 4.11}, "formation_energy_with_fermi_level_in_mid_gap_eV": -0.01, "growth_for_these_energies": {"favours_the_defect": "most", "chemical_potentials_from_elements_at_0_K_eV": {"Ga": -0.58, "Al": -0.96}, "in_equilibrium_with": ["solid AgGaTe₂ from the Materials Project"]}}, "ground_state": {"method": "r²SCAN+rVV10", "program": "our DFT code", "energy_above_hull_meV_per_atom": 1, "magnetic_order": "none"}, "notes_on_the_results": {"notes": ["Aligned by the mean electrostatic potential, HSE06's valence-band top lies 0.29 eV below r²SCAN+rVV10's, and its conduction-band bottom 0.18 eV above r²SCAN+rVV10's, whose gap is 1.18 eV with the supercell's settings. These values leave out spin–orbit coupling, which narrows the ground state's gap by 0.17 eV. Unless it is said below, a deep level stays put while those edges move, so its depth changes by that edge's shift.", "The defect is neutral at every Fermi level, with no level in the gap. No negative state was found to be stable in the gap (though the crossing (0/−1) lies only 0.40 eV inside the conduction band).", "At a charge of 0, it has 4 Te at 2.63 Å, where Al had 4 Te at 2.62 Å.", "When neutral it costs about nothing, so it mixes freely with the host."]}, "run_times": {"this_property": ["Our DFT code, r²SCAN single point, 2 runs (8 atoms): 11 s (36 k-points) and 14 s (144 k-points) on 4 vCPUs.", "Our DFT code, r²SCAN single point with band energies, 3 runs (8 atoms): from 9 s (75 k-points, bands at 4 k-points) to 19 s (36 k-points, bands at 62 k-points) on 4 vCPUs (AMD EPYC), summing to 39 s.", "Our DFT code, HSE06 single point with band energies (8 atoms, 75 k-points, bands at 4 k-points): 2.1 min on 16 vCPUs (AMD EPYC).", "Our DFT code, r²SCAN DFPT Γ-point phonons, permittivity and Born charges with their ground state (8 atoms, 5×5×5 k-mesh, 7×7×7 k-mesh for the density and further k-points of its own for the field's response): 86 s on 16 vCPUs (AMD EPYC).", "pydefect, finite-size charge corrections, 15 runs: 2 s each on 4 vCPUs (Intel Xeon), summing to 30 s.", "Its runs, timed or not, include those on the perfect crystal, and any on an element, but not those behind its hull of competing phases."]}}